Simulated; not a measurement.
{"reaction": "CHCl3 → CHCl2 + Cl", "what": "Loss of Cl from trichloromethane as a radical, in the gas", "about": "Each species is calculated as one uncharged molecule in vacuum, in its lowest form found, whatever its form in a real solid, liquid or vapour. Molecules are chosen to fill series, and some have never been made.", "series": ["Loss of Cl from MHCl3 as a radical, in the gas", "Loss of X from CHX3 as a radical, in the gas", "Loss of Cl from CCl3Z as a radical, in the gas", "Loss of Cl from CClₙH₄₋ₙ as a radical, in the gas"], "method": {"program": "The DFT code, in Gaussian basis sets, with all electrons and scalar relativity (X2C).", "structures": "Shapes, conformers and spins were searched with the learned potential OrbMol-v2. The lowest few of each spin were then relaxed in PBE0-D3(BJ), which also gave the harmonic vibrations. That used x2c-TZVPPall on C and H, and the energies' basis on other atoms.", "energies": "Single points on those structures, each with a search for lower electronic states, in x2c-TZVPPall (quadruple zeta from K on) with added diffuse functions, and with no counterpoise correction. Open shells are unrestricted, and so is a singlet where that lowers it. Each species has the spin that is lowest in ωB97M-V, which is the main method. ωB97M(2) is a double hybrid.", "CCSD(T)": "On restricted Hartree–Fock orbitals, in x2c-TZVPPall, plus MP2's change on going to x2c-QZVPPall with added diffuse functions. Hf to Hg instead have cc-pwCVTZ-PP and cc-pwCVQZ-PP, with core potentials. The valence is correlated, with any shells just under it, and the rest is frozen. It isn't extrapolated to a complete basis.", "thermal_terms": "An ideal gas at 1 bar, of rigid rotors with PBE0-D3(BJ)'s unscaled harmonic vibrations. The entropy of modes under about 100 cm⁻¹ is damped by Grimme's formula. Only one conformer counts, so entropies and free energies of floppy molecules are rough. All the methods share these terms, and the spin–orbit shift.", "charges_and_bond_orders": "Intrinsic charges and spin populations come from the DFT code's own form of intrinsic atomic orbitals, and bond orders are Wiberg–Mayer indices in similar orbitals.", "spin_orbit_coupling": "Only degenerate radicals' first-order lowering is counted, from their PBE0 orbitals, or for a free atom from the DFT code's built-in PBE atom."}, "check_against_measurements": "On 36 measured main-group bond enthalpies (nearly all to H, halogens or alkyls, and none of them to Ga or In), ωB97M-V is off by a mean of 10 kJ/mol (3.1%), and passes the marks that were set beforehand. Its changes between like molecules are 18% off, and 40 of the 40 clear ones have the right sign. The other methods' mean errors are PBE0-D3(BJ) 4.7% on 39, r²SCAN-D4 5.4% on 39, ωB97M(2) 3.3%, CCSD(T) 3.3% on 38. Cases that the two ωB97M functionals were probably fitted to don't count for those.", "check_of_the_search": "Of 139 random reactions that were searched again, with 2.5 times the effort and other random starts, 0 of 263 species and 2 of 32 saddles came out over 4 kJ/mol lower. The largest fall in a barrier was 41 kJ/mol (13%). The reaction enthalpies moved by a mean of 0.1 kJ/mol (0.04%). That leaves out 1 whose repeat hadn't ended.", "products_less_reactants": {"enthalpy_at_298_K_kJ_per_mol": {"ωB97M-V": 311.2, "PBE0-D3(BJ)": 300.5, "r²SCAN-D4": 291.9, "ωB97M(2)": 310.5, "CCSD(T)": 305.0}, "agreement": "The 5 values agree on its sign. They span 19 kJ/mol, or 6% of ωB97M-V's.", "its_parts_kJ_per_mol": {"ωB97M-V electronic energy": 321.9, "spin–orbit shift": -3.7, "PBE0-D3(BJ) zero-point energy": -11.4, "heating to 298 K": 4.4}, "PBE0-D3(BJ)_entropy_at_298_K_J_per_mol_K": 146, "ωB97M-V_Gibbs_energy_at_1_bar_kJ_per_mol": {"298 K": 268, "500 K": 238, "700 K": 208}, "D3(BJ)_dispersion's_part_of_PBE0's_value_kJ_per_mol": 5.8}, "the_broken_bond_in_PBE0-D3(BJ)": {"ligand": "Cl", "distances_Å": {"C–Cl": 1.759}, "bond_order": 1.0, "relaxed_force_constant_N_per_m": 286, "ligand's_intrinsic_charge_e": -0.03, "ligand's_Bader_charge_e": -0.17, "electronic_energy_to_part_the_unrelaxed_fragments_kJ_per_mol": 339, "their_relaxation_afterwards_kJ_per_mol": {"the rest": -28, "the ligand": 0}}, "ceilings_on_the_rate": {"method": "A rough ceiling, as no path was searched: the equilibrium constant, times the rate at which the two products would rejoin if every collision of hard spheres 5 Å across did so, and at most kT/h. A barrier to rejoining, a change of spin or the need to line up makes the real rate lower, perhaps by powers of ten. It's the forward rate alone, in the high-pressure limit, so a small molecule at a reactor's pressure can be far slower, and a surface far faster. The rates aren't checked against measurements, and an error of 10 kJ/mol changes one 8-fold at 300 °C. The methods share their entropies, whose error can be tenfold too, and isn't in the spread.", "200 °C": {"log10_of_the_rate_per_s": {"ωB97M-V": -16.8, "PBE0-D3(BJ)": -15.7, "r²SCAN-D4": -14.7, "ωB97M(2)": -16.7, "CCSD(T)": -16.1}, "spread_across_methods_in_powers_of_ten": 2.1, "in_ωB97M-V": {"set_by": "the products' parting", "ΔH_kJ_per_mol": 312, "log10_of_the_prefactor_of_exp(−ΔH/RT)_per_s": 17.7}}, "300 °C": {"log10_of_the_rate_per_s": {"ωB97M-V": -10.8, "PBE0-D3(BJ)": -9.9, "r²SCAN-D4": -9.1, "ωB97M(2)": -10.8, "CCSD(T)": -10.3}, "spread_across_methods_in_powers_of_ten": 1.8, "in_ωB97M-V": {"set_by": "the products' parting", "ΔH_kJ_per_mol": 313, "log10_of_the_prefactor_of_exp(−ΔH/RT)_per_s": 17.7}}, "400 °C": {"log10_of_the_rate_per_s": {"ωB97M-V": -6.6, "PBE0-D3(BJ)": -5.8, "r²SCAN-D4": -5.1, "ωB97M(2)": -6.6, "CCSD(T)": -6.2}, "spread_across_methods_in_powers_of_ten": 1.5, "in_ωB97M-V": {"set_by": "the products' parting", "ΔH_kJ_per_mol": 313, "log10_of_the_prefactor_of_exp(−ΔH/RT)_per_s": 17.6}}}, "species": [{"species": "CHCl3", "name": "trichloromethane", "formula": "CHCl3", "spin": "singlet", "starts_relaxed": {"by the learned potential": 16, "by DFT, until clearly higher": 3}, "in_PBE0-D3(BJ)": {"bonds_to_the_centre": [{"ligand": "H", "count": 1, "distances_Å": {"C–H": 1.084}, "bond_order": 0.9, "relaxed_force_constant_N_per_m": 553, "ligand's_intrinsic_charge_e": 0.24}, {"ligand": "Cl", "count": 3, "distances_Å": {"C–Cl": 1.759}, "bond_order": 1.0, "relaxed_force_constant_N_per_m": 286, "ligand's_intrinsic_charge_e": -0.03}], "angles_degrees": {"Cl–C–Cl": [111], "Cl–C–H": [108]}, "centre's_charge_e": {"intrinsic": -0.15, "Bader": 0.4}, "dipole_moment_D": 1.05, "highest_filled_level_eV": -8.89, "orbital_gap_eV": 7.85, "zero_point_energy_kJ_per_mol": 52.5, "entropy_at_298_K_J_per_mol_K": 296, "strongest_harmonic_infrared_bands_[cm⁻¹,km/mol]": [[684, 3], [778, 306], [1235, 39], [3179, 2]], "atoms_Å": "C 0.000 0.000 0.000; H 0.800 -0.578 -0.449; Cl 0.536 1.673 0.098; Cl -0.307 -0.663 1.600; Cl -1.416 -0.153 -1.033"}}, {"species": "CHCl2", "name": "dichlorohydridocarbon", "formula": "CHCl2", "spin": "doublet", "⟨S²⟩_in_ωB97M-V": 0.754, "starts_relaxed": {"by the learned potential": 16, "by DFT, until clearly higher": 3}, "in_PBE0-D3(BJ)": {"bonds_to_the_centre": [{"ligand": "H", "count": 1, "distances_Å": {"C–H": 1.079}, "bond_order": 0.91, "relaxed_force_constant_N_per_m": 570, "ligand's_intrinsic_charge_e": 0.21}, {"ligand": "Cl", "count": 2, "distances_Å": {"C–Cl": 1.69}, "bond_order": 1.18, "relaxed_force_constant_N_per_m": 373, "ligand's_intrinsic_charge_e": 0.05}], "angles_degrees": {"Cl–C–Cl": [120], "Cl–C–H": [118]}, "centre's_charge_e": {"intrinsic": -0.31, "Bader": 0.23}, "centre's_intrinsic_spin_population": 0.84, "dipole_moment_D": 0.91, "highest_filled_level_eV": -6.31, "orbital_gap_eV": 4.17, "zero_point_energy_kJ_per_mol": 41.1, "entropy_at_298_K_J_per_mol_K": 276, "strongest_harmonic_infrared_bands_[cm⁻¹,km/mol]": [[303, 2], [401, 24], [772, 9], [921, 152], [1237, 40]], "atoms_Å": "C 0.000 0.000 0.000; H -0.341 -0.963 -0.347; Cl -0.955 1.348 -0.357; Cl 1.020 0.033 1.347"}}, {"species": "Cl", "name": "chlorine atom", "formula": "Cl", "smiles": "[Cl]", "spin": "doublet", "⟨S²⟩_in_ωB97M-V": 0.752}], "run_times": ["search over shapes, conformers and spins, with the learned potential OrbMol-v2, 2 runs (4 to 5 atoms): 14 to 31 s each on 4 vCPUs (AMD EPYC).", "PBE0-D3(BJ) relaxations and vibrations, in the DFT code, 3 runs (1 to 5 atoms): 5 to 98 s each on 4 vCPUs (AMD EPYC, Intel Xeon).", "single points in four functionals, with PBE0's charges and bond orders, in the DFT code, 3 runs (1 to 5 atoms): 7 to 41 s each on 4 vCPUs (AMD EPYC, Intel Xeon).", "CCSD(T) in a triple-zeta basis, and MP2 in a quadruple-zeta one, in the DFT code (5 atoms): 15 s on 8 vCPUs (AMD EPYC).", "CCSD(T) in a triple-zeta basis, and MP2 in a quadruple-zeta one, in the DFT code, 2 runs (1 to 4 atoms): 4 to 14 s each on 4 vCPUs (AMD EPYC).", "PBE0-D3(BJ) single points of the two unrelaxed fragments, in the DFT code (4 atoms): 7 s on 4 vCPUs (AMD EPYC)."]}